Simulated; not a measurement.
{"formula": "Mo2FeCo3", "space_group": "P6_3/mmc", "property": "relaxed structure and formation energy", "method": {"name": "r²SCAN", "program": "dft", "known_error": "On magnetic metals in our tests, it missed measured formation enthalpies by 0.08 eV per atom and volumes by 2% on average. Its competing phases and elements may have used any of our builds. Put on one zero, their energies agreed within 0.13 meV per atom in nine of ten, but about one magnetic run in fifty ended in another state."}, "notes": ["A learned potential took the relaxation's first steps, and DFT finished it. No distortion of lower symmetry was looked for, except any that an order of spins or orbitals brings, so the crystal may be unstable against one.", "The hull is built from a list of measured and predicted phases of these elements, in the same method. Most of those were relaxed by a learned potential and then loosely by DFT, which in a few left the potential's cell as it was.", "In our tests the cohesive energies of 22 transition metals missed by 0.4 eV per atom on average, and a compound carries its elements' errors in proportion.", "The states at the Fermi level are averaged over about 0.1 eV.", "The formation energy is relative to bcc Mo, ferromagnetic bcc Fe and ferromagnetic fcc Co (lower in r²SCAN than its usual form).", "Our list of phases has no other structure of this formula, so none was compared.", "r²SCAN puts the magnetic metals Cr, Fe and Co too low in energy beside many of their compounds, so one that has been made can seem unstable, most of all where that element is among its competing phases. In our tests, the formation energies of CoSb, Co₂P, Zr₂Co, HfCo₂, FeGe, FeSi and Cr₃Si lay about 0.1 to 0.2 eV per atom above measured ones, but those of Pt's alloys with Cr or Fe (CrPt₃, FePt, FePt₃ and Fe₃Pt) lay about as far below.", "r²SCAN can give a metal moments that are too large, or that the real one lacks, and can choose the wrong order."], "values": {"formation_energy_eV_per_atom": 0.074, "energy_above_hull_meV_per_atom": 147, "cohesive_energy_eV_per_atom": 4.94, "band_gap_eV": 0.0, "states_at_fermi_level_per_eV_per_atom": 1.03, "unenhanced_sommerfeld_coefficient_mJ_per_K2_per_mol_of_atoms": 2.43, "density_g_per_cm3": 9.45, "volume_Å3_per_atom": 12.43, "magnetic_order": "ferromagnetic", "kind_of_order_is_decided_in_this_method": true, "net_moment_μB_per_formula_unit": 7.82, "dimensions_of_bonding": 3, "is_polar": false, "nearest_neighbours_Å": {"Co–Co": 2.32, "Fe–Co": 2.36, "Mo–Co": 2.68}, "neighbours": {"Mo": "9 Co (3 at 2.68 and 6 at 2.80 Å), 3 Fe at 2.78 Å and 4 Mo (3 at 2.88 and 1 at 2.95 Å)", "Fe": "6 Co at 2.36 Å and 6 Mo at 2.78 Å [icosahedron]", "Co": "4 Co (2 at 2.32 and 2 at 2.44 Å), 2 Fe at 2.36 Å and 6 Mo (2 at 2.68 and 4 at 2.80 Å) [icosahedron]"}, "shortest_distances_of_other_pairs_Å": {"Fe–Fe": 3.8}, "lowest_mixture_of_other_formulas": [{"formula": "Fe3Co4", "space_group": "I4/mmm", "share_of_atoms": 0.389, "formation_energy_eV_per_atom": -0.189, "structure_is_from": "Alexandria"}, {"formula": "Mo", "share_of_atoms": 0.333}, {"formula": "Co", "share_of_atoms": 0.278}], "energy_above_that_mixture_meV_per_atom": 147}, "structure": {"cell": {"a": 4.764, "c": 7.593}, "sites": [["Mo", "4f", "1/3", "2/3", 0.0561], ["Fe", "2a", 0, 0, 0], ["Co", "6h", 0.8292, 0.6584, 0.25]], "relaxed_in": "r²SCAN", "before_relaxation": {"source": "a calculated one from the Alexandria database", "space_group": "P6_3/mmc", "cell": {"a": 4.71, "c": 7.576}, "sites": [["Mo", "4f", "1/3", "2/3", 0.0689], ["Fe", "2a", 0, 0, 0], ["Co", "6h", 0.8301, 0.6602, 0.25]]}}, "run_times": {"relaxation_and_ground_state": ["The learned potential PET-OMat, first guess at the structure, which DFT may not use (12 atoms): 10 s on 4 vCPUs (AMD EPYC).", "r²SCAN single point, 5 runs (12 atoms): from 9 s (75 k-points, spin-polarised) to 69 s (320 k-points, spin-polarised, light settings) on 4 vCPUs (Intel Xeon), summing to 2.1 min.", "r²SCAN single point, 10 runs (spin-polarised): from 15 s (12 atoms, 847 k-points) to 65 s (24 atoms, 160 k-points, light settings) on 16 vCPUs (Intel Xeon), summing to 5.9 min.", "r²SCAN relaxation, 4 runs (spin-polarised): from 15 s (12 atoms, 320 k-points, 6 steps) to 56 s (24 atoms, 144 k-points, 7 steps) on 16 vCPUs (Intel Xeon), summing to 2.3 min.", "r²SCAN single point with band energies (12 atoms, 847 k-points, bands at 138 k-points, spin-polarised): 34 s on 16 vCPUs (Intel Xeon).", "Together these used 2.5 vCPU-hours."]}}